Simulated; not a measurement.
{"formula": "ZrGa2", "space_group": "I4_1/amd", "property": "Bader charges", "method": {"name": "r²SCAN, with Bader's analysis of the density", "program": "our DFT code", "known_error": "In our tests on over 100 crystals, our DFT code's and VASP's mean charges of an element differed by 0.01 e in the median, and by about 0.3 e at most, in perchlorates, where our DFT code's match a calculation with all the electrons."}, "notes": ["Sites are numbered by element in the order of the structure's list, and are given only where an element's atoms differ by 0.05 e or more.", "A Bader charge is not an oxidation state: in a salt it's usually smaller, and in an alloy it also counts how the atoms share the space.", "Our own script averages the atoms' charges, and gives any maximum of the density on a bond between two like atoms of a non-metal or metalloid to those atoms.", "Electrons between the atoms, as in an electride, count as an atom's unless the density has a maximum there."], "structure": {"origin_choice": 2, "cell": {"a": 4.061, "c": 25.722}, "sites": [["Zr", "8e", 0, 0.25, 0.3003], ["Ga", "8e", 0, 0.25, 0.1245], ["Ga", "8e", 0, 0.25, 0.7863]], "relaxed_in": "r²SCAN", "starting_structure": "a calculated one from the Alexandria database"}, "values": {"mean_charges_e": {"Zr": 1.25, "Ga": -0.62}, "charges_of_unlike_sites_e": {"Ga1": -0.51, "Ga2": -0.74}, "mean_basin_volumes_Å3": {"Zr": 15.3, "Ga": 18.9}}, "ground_state": {"method": "r²SCAN", "program": "our DFT code", "energy_above_hull_meV_per_atom": 30, "magnetic_order": "none"}, "notes_on_the_results": {"notes": ["The remaining notes are on the crystal's structure and ground state.", "The crystal lies 30 meV per atom above another structure of this formula, one from our own calculations in space group Imma."]}, "run_times": {"this_property": ["Our DFT code, r²SCAN single point with Bader charges (12 atoms, 400 k-points): 36 s on 4 vCPUs (Intel Xeon)."]}}